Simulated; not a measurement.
{"formula": "C5H11NO5S", "space_group": "P-1", "property": "band gap", "method": {"name": "HSE06, without phonons or spin–orbit coupling, but for the values that name the coupling", "program": "dft", "known_error": "In our tests on crystals of molecules or rare-gas atoms, HSE06's gap was 2 to 4.6 eV narrower than our G₀W₀'s and 3.8 narrower than one measured band gap, though 0.3 above one edge of absorption."}, "notes": ["Coordinates of k are in the reciprocal axes of the conventional cell."], "values": {"band_gap_eV": 6.94, "gap_type": "indirect", "valence_top_at": "Γ", "conduction_bottom_at": "zone-boundary point k = (0, 0.5, 0)", "least_direct_gap_eV": 7.07, "least_direct_gap_at": "Γ", "band_gap_with_spin_orbit_eV": 6.94}, "structure": {"cell": {"a": 7.241, "b": 7.271, "c": 8.9, "alpha": 68.23, "beta": 90.68, "gamma": 64.94}, "sites": [["C", "2i", -0.0075, -0.0013, 0.2183], ["C", "2i", 0.1467, 0.0917, 0.2015], ["C", "2i", 0.3734, 0.9126, 0.259], ["C", "2i", 0.3998, 0.4042, 0.7856], ["C", "2i", 0.4791, 0.9833, 0.7588], ["H", "2i", 0.0199, 0.9034, 0.1433], ["H", "2i", 0.0899, 0.7071, 0.4034], ["H", "2i", 0.0962, 0.1483, 0.4185], ["H", "2i", 0.1644, 0.8619, 0.8281], ["H", "2i", 0.1198, 0.2029, 0.0715], ["H", "2i", 0.2642, 0.3731, 0.7927], ["H", "2i", 0.3191, 0.1097, 0.7028], ["H", "2i", 0.3997, 0.4864, 0.8659], ["H", "2i", 0.3993, 0.7989, 0.3889], ["H", "2i", 0.3883, 0.5133, 0.6579], ["H", "2i", 0.4914, 0.8847, 0.8891], ["O", "2i", 0.0086, 0.8619, 0.3861], ["O", "2i", 0.2276, 0.4315, 0.4084], ["O", "2i", 0.209, 0.5003, 0.1123], ["O", "2i", 0.4095, 0.7969, 0.1567], ["O", "2i", 0.4795, 0.1578, 0.3314], ["N", "2i", 0.103, 0.228, 0.2976], ["S", "2i", 0.247, 0.3509, 0.2814]], "relaxed_in": "r²SCAN+rVV10", "starting_structure": "a measured one from the Crystallography Open Database"}, "ground_state": {"method": "r²SCAN+rVV10", "program": "dft", "energy_above_hull_meV_per_atom": 253, "band_gap_eV": 5.67, "magnetic_order": "none"}, "notes_on_the_results": {"notes": ["Spin–orbit coupling doesn't change the gap in r²SCAN on this structure, and so is taken not to change HSE06's.", "The remaining notes are on the crystal's structure and ground state.", "Another structure of this formula, in space group P2_12_12_1, made of separate C₅H₁₀ON and HSO₄ groups, lies 106 meV per atom below the crystal."]}, "run_times": {"this_property": ["HSE06 single point with band energies (46 atoms, 18 k-points, bands at 6 k-points): 37 s on 16 vCPUs (Intel Xeon).", "r²SCAN single point, 2 runs (46 atoms): 9 s (36 k-points) and 14 s (100 k-points) on 16 vCPUs (AMD EPYC).", "r²SCAN single point with band energies, 2 runs (46 atoms, 36 k-points): 12 s (bands at 14 k-points) and 15 s (bands at 105 k-points) on 16 vCPUs (AMD EPYC).", "r²SCAN+SOC single point with band energies (46 atoms, 36 k-points, with a search for the band edges over many further k-points): 19 s on 16 vCPUs (AMD EPYC).", "Together these used 28 vCPU-minutes.", "Of these, the runs added for a study of the band edges with spin–orbit coupling (methods run: r²SCAN, r²SCAN+SOC) used 18 vCPU-minutes.", "A calculation may also rest on runs that weren't added for it."]}}